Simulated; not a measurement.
{"material": "P4₁2₁2 TeO₂(100) on Pnma GeSe(100)", "family": "junctions of semiconductors and insulators", "design": {"substrate": "GeSe", "film": "TeO2", "fit": 1}, "method": "One abrupt interface between two stoichiometric slabs in vacuum, at 0 K, with the film strained to the substrate. Indices are on the axes of each space group's standard setting. Each crystal was relaxed beforehand in r²SCAN+rVV10 in VASP. The learned potential PET-MAD ranked its faces and endings, and with D3 chose the arrangement, and but for magnetic metals and some other magnets set the film's thinning and inner displacements and each slab's far face, which DFT holds as they are. r²SCAN+rVV10 in our DFT code (PAW, 480 eV, dipole correction) relaxed up to 6 Å on each side of the interface, and the same atoms of each slab alone, for up to three pairs of endings. The values are those of the pair with the highest work of separation less the cost of its two cuts, which is the potential's less what the bare slabs gain in DFT. Band edges are those of the unstrained bulk crystals in HSE06, plus any spin–orbit shift from r²SCAN in VASP, lined up by the atoms' potentials in each slab's middle, and followed to the interface along any field there.", "check_against_measurements": {"summary": "The valence offsets were compared with published measurements on 103 pairs, whatever face was measured, and the conduction offsets on 40, many of them derived from measured gaps. They were 0.91 and 0.93 eV off (root mean square). Half of the valence offsets were within 0.38 eV, but 19 missed by over 1 eV, and the worst by 3.9 eV. Sorted afterwards, those with a face that is said to be made neutral by a partly filled plane, or with a warning of a field, did no better than predicting no change, and those with a gap of over 6 eV were about 1.2 eV off. The work and the dipole are unchecked. About a fifth of the library was added after this comparison: most of its magnets, ordered alloys and semimetals, every crystal of over 24 atoms, and those with Pr, Nd or a noble gas.", "properties": {"valence offset": {"bar": "missed, with a mean error in a change of 0.92 eV, against a bar of 0.35 and 1.76 for predicting no change", "least_change_taken_as_resolved": "0.95 eV"}, "conduction offset": {"bar": "missed, with a mean error in a change of 0.70 eV, against a bar of 0.35 and 1.42 for predicting no change", "least_change_taken_as_resolved": "0.95 eV"}}}, "warnings": ["Nothing tests how far the two crystals would react in time, or whether this interface could be grown. Other faces, endings or oxygen contents can give very different values."], "caution": "Some of these results are doubtful; see the notes after them.", "substrate": {"formula": "GeSe", "space_group": "Pnma", "lattice_lengths_A": [10.904, 3.785, 4.571], "face": "(100)", "cells_in_the_ending": 1, "outer_planes_before_relaxing": "GeSe, GeSe at 2.6 Å", "on_the_relaxed_bare_face": "each element's outermost atom lies at a depth of 0.0 Å for Ge and 0.2 Å for Se", "hse06_gap_eV": 1.33, "r2scan_rvv10_gap_without_spin_orbit_coupling_eV": 1.04, "spin_orbit_coupling_included": true, "bare_ionisation_energy_eV": 4.93, "bare_electron_affinity_eV": 3.6}, "film": {"formula": "TeO2", "space_group": "P4_12_12", "lattice_lengths_A": [4.776, 4.776, 7.6], "face": "(100)", "cells_in_the_ending": 1, "outer_planes_before_relaxing": "Te, O at 0.5 Å, O₂ at 1.1 Å, O at 1.6 Å (the cut goes through a plane of Te₂, and leaves it partly filled, with Te)", "on_the_relaxed_bare_face": "each element's outermost atom lies at a depth of 0.0 Å for Te and 0.1 Å for O", "note": "The lattice lengths are the unstrained crystal's, and the bare levels the strained film's.", "hse06_gap_eV": 4.13, "r2scan_rvv10_gap_without_spin_orbit_coupling_eV": 3.46, "spin_orbit_coupling_included": true, "bare_ionisation_energy_eV": 6.59, "bare_electron_affinity_eV": 2.46}, "fit": "1 cell of TeO₂(100) on 2 of GeSe(100), with [010] along [001], in 34.6 Å² and 88 atoms; the film is strained by −0.4% and −4.3% in the plane and +3.3% along its normal", "values": {"valence_offset_eV": -1.41, "conduction_offset_eV": 1.38, "work_of_separation_J_per_m2": 0.36, "shortest_distance_across_A": 3.1, "interface_dipole_eV": 0.25, "alignment": "straddling (type I), with the lower conduction edge in GeSe and the higher valence edge in GeSe"}, "standard_errors": {}, "definitions": {"valence_offset_eV": "The film's valence edge less the substrate's.", "conduction_offset_eV": "The film's conduction edge less the substrate's.", "work_of_separation_J_per_m2": "The energy to part the interface into two relaxed slabs, with the film still strained.", "shortest_distance_across_A": "The shortest distance between an atom of the substrate and one of the film.", "interface_dipole_eV": "How far joining raises the film's levels against the substrate's, from where a common vacuum level puts them."}, "search": ["the learned potential PET-MAD, with D3's dispersion, relaxed 32 placings, and has a work of separation of 0.34 J/m² for this one", "GeSe ends, before relaxing and in one cell of its face, in GeSe, GeSe at 2.6 Å", "TeO₂ ends, before relaxing and in one cell of its face, in Te, O at 0.5 Å, O₂ at 1.1 Å, O at 1.6 Å (the cut goes through a plane of Te₂, and leaves it partly filled, with Te)", "TeO₂ is chiral, and the search may have laid it in either hand"], "other_endings": [], "bonding": "shortest distance across 3.10 Å (O–Ge, the film's atom first); contacts within 1.17 times their covalent radii and 0.7 Å of both atoms' shortest: none", "structure": {"cell_A": [[0.0, 4.571, 0.0], [-7.571, 0.0, 0.0], [0.0, 0.0, 60.48]], "symbols": "Ge Se Se Ge Ge Se Se Ge Ge Se Se Ge Ge Se Se Ge Ge Se Se Ge Ge Se Se Ge Ge Se Se Ge Ge Se Se Ge Ge Se Se Ge Ge Se Se Ge Te O O O O Te Te O O O O Te Te O O O O Te Te O O O O Te Te O O O O Te Te O O O O Te Te O O O O Te Te O O O O Te", "substrate_atoms": 40, "positions_from_the_learned_potential_A": [[-0.95, 2.82, 7.01], [-2.84, 4.54, 7.22], [-0.95, 2.26, 9.48], [-2.84, 0.55, 9.7], [-0.95, 4.04, 12.53], [-2.84, 2.34, 12.79], [-0.95, 0.05, 15.02], [-2.84, 1.75, 15.29], [-0.95, 2.82, 17.98], [-2.84, 4.52, 18.25], [-0.95, 2.23, 20.47], [-2.84, 0.53, 20.74], [-0.95, 4.04, 23.43], [-2.84, 2.34, 23.7], [-0.95, 0.05, 25.93], [-2.84, 1.75, 26.19], [-0.93, 2.79, 29.02], [-2.81, 4.52, 29.23], [-0.95, 2.24, 31.53], [-2.79, 0.49, 31.71], [-4.74, 2.82, 7.01], [-6.63, 4.54, 7.22], [-4.73, 2.26, 9.48], [-6.63, 0.55, 9.7], [-4.73, 4.04, 12.53], [-6.62, 2.34, 12.79], [-4.73, 0.05, 15.02], [-6.62, 1.75, 15.29], [-4.73, 2.82, 17.98], [-6.62, 4.52, 18.25], [-4.73, 2.23, 20.47], [-6.62, 0.53, 20.74], [-4.73, 4.04, 23.43], [-6.62, 2.34, 23.7], [-4.73, 0.05, 25.93], [-6.62, 1.75, 26.19], [-4.72, 2.84, 28.94], [-6.63, 4.52, 29.24], [-4.71, 2.16, 31.42], [-6.66, 0.54, 31.73], [-1.15, 3.79, 53.47], [-2.28, 0.71, 53.36], [-4.54, 2.16, 52.43], [-7.13, 4.47, 52.77], [-1.71, 2.92, 51.86], [-3.11, 1.52, 51.49], [-6.62, 1.36, 51.2], [-5.25, 0.15, 50.68], [-3.39, 2.91, 49.95], [-0.5, 0.64, 50.18], [-6.21, 2.43, 49.44], [-4.81, 3.61, 48.92], [-1.01, 3.81, 48.71], [-2.41, 0.42, 48.23], [-4.35, 2.07, 47.54], [-7.15, 4.47, 47.66], [-1.51, 2.7, 46.91], [-2.92, 1.48, 46.47], [-6.69, 1.36, 46.18], [-5.31, 0.15, 45.72], [-3.38, 3.04, 45.07], [-0.57, 0.65, 45.2], [-6.22, 2.41, 44.44], [-4.81, 3.63, 44.0], [-1.03, 3.76, 43.71], [-2.42, 0.39, 43.25], [-4.35, 2.07, 42.6], [-7.15, 4.47, 42.73], [-1.51, 2.7, 41.98], [-2.92, 1.48, 41.53], [-6.69, 1.36, 41.25], [-5.31, 0.15, 40.78], [-3.38, 3.04, 40.14], [-0.57, 0.65, 40.27], [-6.19, 2.41, 39.47], [-4.79, 3.61, 39.0], [-1.02, 3.78, 38.81], [-2.41, 0.41, 38.3], [-4.24, 2.19, 37.58], [-7.18, 4.51, 37.8], [-1.44, 2.69, 37.03], [-2.81, 1.48, 36.52], [-6.87, 1.33, 36.24], [-5.46, 4.51, 35.91], [-3.33, 2.88, 34.97], [-0.7, 0.68, 35.27], [-6.08, 2.18, 34.39], [-4.9, 3.64, 34.27]], "relaxed_positions_A": [[-0.95, 2.82, 7.01], [-2.84, 4.54, 7.22], [-0.95, 2.26, 9.48], [-2.84, 0.55, 9.7], [-0.95, 4.04, 12.53], [-2.84, 2.34, 12.79], [-0.95, 0.05, 15.02], [-2.84, 1.75, 15.29], [-0.95, 2.82, 17.98], [-2.84, 4.52, 18.25], [-0.95, 2.23, 20.47], [-2.84, 0.53, 20.74], [-0.95, 4.04, 23.43], [-2.84, 2.34, 23.7], [-0.95, 0.05, 25.93], [-2.84, 1.75, 26.19], [-0.91, 2.81, 29.02], [-2.8, 4.55, 29.22], [-0.93, 2.29, 31.53], [-2.78, 0.54, 31.7], [-4.74, 2.82, 7.01], [-6.63, 4.54, 7.22], [-4.73, 2.26, 9.48], [-6.63, 0.55, 9.7], [-4.73, 4.04, 12.53], [-6.62, 2.34, 12.79], [-4.73, 0.05, 15.02], [-6.62, 1.75, 15.29], [-4.73, 2.82, 17.98], [-6.62, 4.52, 18.25], [-4.73, 2.23, 20.47], [-6.62, 0.53, 20.74], [-4.73, 4.04, 23.43], [-6.62, 2.34, 23.7], [-4.73, 0.05, 25.93], [-6.62, 1.75, 26.19], [-4.71, 2.88, 28.91], [-6.61, 4.55, 29.23], [-4.69, 2.22, 31.38], [-6.64, 0.58, 31.73], [-1.18, 3.76, 53.4], [-2.31, 0.68, 53.29], [-4.57, 2.13, 52.36], [-7.16, 4.44, 52.7], [-1.74, 2.89, 51.79], [-3.14, 1.49, 51.42], [-6.64, 1.33, 51.13], [-5.28, 0.12, 50.6], [-3.42, 2.88, 49.88], [-0.53, 0.61, 50.11], [-6.24, 2.4, 49.37], [-4.84, 3.58, 48.85], [-1.04, 3.78, 48.64], [-2.44, 0.39, 48.16], [-4.38, 2.04, 47.47], [-7.18, 4.44, 47.59], [-1.54, 2.67, 46.84], [-2.95, 1.45, 46.39], [-6.72, 1.33, 46.11], [-5.34, 0.12, 45.65], [-3.41, 3.01, 45.0], [-0.6, 0.62, 45.13], [-6.25, 2.38, 44.37], [-4.84, 3.6, 43.93], [-1.06, 3.73, 43.64], [-2.45, 0.36, 43.18], [-4.38, 2.04, 42.53], [-7.18, 4.44, 42.66], [-1.54, 2.67, 41.9], [-2.95, 1.45, 41.46], [-6.72, 1.33, 41.18], [-5.34, 0.12, 40.71], [-3.41, 3.01, 40.07], [-0.6, 0.62, 40.2], [-6.22, 2.38, 39.4], [-4.82, 3.59, 38.95], [-1.06, 3.75, 38.76], [-2.44, 0.36, 38.24], [-4.27, 2.15, 37.52], [-7.22, 4.47, 37.74], [-1.48, 2.64, 36.98], [-2.84, 1.44, 36.48], [-6.89, 1.28, 36.2], [-5.46, 4.49, 35.87], [-3.35, 2.86, 34.92], [-0.68, 0.62, 35.19], [-6.07, 2.15, 34.35], [-4.92, 3.62, 34.24]], "largest_force_eV_per_A": 0.06}, "notes_on_the_results": {"warnings": ["The slab of TeO₂ carries a field, by which its levels are put 0.22 eV lower at the interface than in its middle. The values are less sure for that.", "TeO₂'s bare levels, and so the dipole, are those of its partly filled plane, and may be far from a real surface's. So may the line-up, where the crystals hardly bond.", "The calculated cell of GeSe differs in shape from its measured one by over 5%, so the fit and the strains may not be the real crystal's.", "In the joined cell, through much of the slab of TeO₂, some distances between neighbours have changed by about 0.3 Å beyond any strain, so it may no longer have the structure that is named."]}, "run_times": ["structure search with the learned potential PET-MAD and D3 (88 atoms): 171 s on 16 vCPUs (AMD EPYC).", "r²SCAN+rVV10 potentials and edges of a bulk crystal in our DFT code, 2 runs (8 to 12 atoms): 5 to 7 s each on 16 vCPUs (AMD EPYC).", "HSE06 band edges of a bulk crystal in our DFT code, 2 runs (8 to 12 atoms): 10 s each on 16 vCPUs (AMD EPYC).", "r²SCAN+rVV10 relaxation of a slab in our DFT code, 3 runs (40 to 88 atoms): 31 to 212 s each on 16 vCPUs (AMD EPYC, Intel Xeon).", "r²SCAN+rVV10 single point of a slab in our DFT code, 3 runs (40 to 88 atoms): 23 to 124 s each on 16 vCPUs (AMD EPYC, Intel Xeon)."]}